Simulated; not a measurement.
{"formula": "Si", "space_group": "Fd-3m", "property": "point defect", "of": {"defect": "interstitial Mn"}, "method": {"name": "r²SCAN supercell at one k-point, searched from several starting structures in PBEsol, corrected for its size, and set against HSE06's band edges, with the energies of the states that are stable or nearly so from a larger supercell of 128 atoms", "program": "VASP 6.6.1, with our DFT code for the band edges and the permittivity, and pydefect 0.10.1 for the correction", "known_error": "Twenty-nine levels of Ti to Cu, nearly all in tetrahedral semiconductors, were 0.2 eV from measured ones on average, but both in gaps of over 3.5 eV were 0.8 too high; formation energies were 0.5 eV off for Schottky and Frenkel pairs, nearly all in halides, and a like calculation of neutral oxygen vacancies was 0.8 eV off; those tests had no larger supercell."}, "caution": "Some of these results are doubtful; see the notes after them.", "structure": {"origin_choice": 2, "cell": {"a": 5.444}, "sites": [["Si", "8a", 0.125, 0.125, 0.125]], "relaxed_in": "r²SCAN", "starting_structure": "a measured one from the Crystallography Open Database"}, "values": {"host_band_gap_eV": 1.15, "stable_charges": [2, 1, 0], "transition_levels": [{"charges": "+2/+1", "above_valence_band_eV": 0.27, "below_conduction_band_eV": 0.88}, {"charges": "+1/0", "above_valence_band_eV": 0.75, "below_conduction_band_eV": 0.39}], "formation_energy_with_fermi_level_at_valence_band_top_eV": {"+2": 1.38, "+1": 1.64, "0": 2.39, "-1": 3.61}, "formation_energy_with_fermi_level_in_mid_gap_eV": 2.21, "growth_for_these_energies": {"favours_the_defect": "most", "chemical_potentials_from_elements_at_0_K_eV": {"Mn": -0.71}, "in_equilibrium_with": ["solid Mn₄Si₇ from our own calculations"]}, "unpaired_electrons": {"+2": 5, "+1": 4, "0": 3}, "capture_of_a_carrier": {"charge_before": 0, "captures": "hole", "zero_phonon_line_eV": 0.75, "relaxation_energy_eV": 0.08, "mean_phonon_energy_meV": null, "huang_rhys_factor": null, "classical_barrier_to_nonradiative_capture_eV": null, "emission_peak_if_radiative_eV": 0.68, "emission_width_at_300_K_eV": 0.15}}, "measured": ["Measured on Si (Fd-3m): defect level above the valence band 0.24 eV (for Mn, double donor, +/++, interstitial, ionization enthalpy).", "Measured on Si (Fd-3m): defect level above the valence band 0.26 eV (for Mn, donor, ++/+, interstitial).", "Measured on Si (Fd-3m): defect level above the valence band 0.75 eV (for Mn, donor (0/+), interstitial).", "Measured on Si (Fd-3m): defect level above the valence band 0.24 eV (for Mn, interstitial Mn, double donor, +/++ transition).", "Measured on Si (Fd-3m): defect level above the valence band 0.25 eV (for Mn, double donor, +/++, interstitial).", "Measured on Si (Fd-3m): defect level above the valence band 0.25 eV (for Mn, double donor +/++, interstitial).", "Measured on Si (Fd-3m): defect level below the conduction band 0.43 eV (for Mn, donor, interstitial).", "Measured on Si (Fd-3m): defect level below the conduction band 0.46 eV (for Mn, interstitial Mn, donor, 0/+ transition).", "Measured on Si (Fd-3m): defect level below the conduction band 0.42 eV (for Mn, donor, 0/+, interstitial)."], "ground_state": {"method": "r²SCAN", "program": "our DFT code", "energy_above_hull_meV_per_atom": 0, "magnetic_order": "none"}, "notes_on_the_results": {"notes": ["Charges from +3 to −1 were calculated, in a supercell of 54 atoms whose images lie 11.5 Å apart. There, at one mean-value k-point, away from Γ, VASP relaxed 18 defect structures with PBEsol, and then, with r²SCAN, the best at each charge that the defect held. A relaxation stops, often at its first step in the second functional, once it is predicted to gain under 4 meV more in the first or 8 meV in the second, and that gain is counted. One that runs out of steps may have up to 50 meV left. The size correction (after Kumagai and Oba) uses a static permittivity of 11.7.", "Aligned by the mean electrostatic potential, HSE06's valence-band top lies 0.27 eV below r²SCAN's, and its conduction-band bottom 0.09 eV above r²SCAN's, whose gap is 0.79 eV with the supercell's settings. Unless it is said below, a deep level stays put while those edges move, so its depth changes by that edge's shift.", "With r²SCAN, VASP also relaxed the states that are stable or nearly so in a larger supercell, of 128 atoms whose images lie 15.4 Å apart, and corrected them likewise. That changed their energies by −0.07 eV at +2, 0.00 eV at +1, +0.02 eV at 0 and −0.06 eV at −1. The results include those changes, while the structures, the relaxation that follows a capture and any other state's energy are the first cell's. Counting from the valence-band top, the first cell alone gave (+2/+1) at 0.20 eV; (+1/0) at 0.73 eV.", "No negative state was found to be stable in the gap (though the crossing (0/−1) lies only 0.07 eV inside the conduction band).", "At a charge of +2, with five unpaired electrons and 91% of the atoms' spin on one Mn, it has 10 Si at 2.43 to 2.81 Å. At a charge of +1, with four unpaired electrons and 93% of the atoms' spin on one Mn, it has 10 Si at 2.40 to 2.82 Å. At a charge of 0, with three unpaired electrons and 93% of the atoms' spin on one Mn, it has 10 Si at 2.37 to 2.80 Å.", "From its element at 0 K, whatever else that would form, it costs 0.71 eV less.", "At a charge of 0 the defect can capture a hole from the valence-band top, which frees 0.75 eV. The atoms then move, by 0.8 amu^½ Å in mass-weighted distance, and give 0.08 eV to phonons, so the emission peaks at 0.68 eV. They relax too little within the cell for the phonons' energy to be told from noise, but by a classical estimate the band is 0.15 eV wide at half its height at 300 K. As it came, that energy is 39 meV, for a Huang–Rhys factor of 2.0, which is only for information. The two states' parabolas cross 1.5 eV up, which is the classical barrier to capture without light. Any error in HSE06's gap passes into these energies. This isn't the light of a transition within Mn's own d or f shells, which wasn't calculated. With so little relaxation the barrier can't be told from noise either. In our tests in GaN, this method's emission peaks were 0.15 to 0.9 eV too low.", "Where Mn has a partly filled d or f shell, its levels are less sure, since r²SCAN misplaces such a shell. That near the valence-band top, and at so high a charge, (+2/+1) may not lie in the gap at all, given the error of the correction for the cell's size.", "With the Fermi level at the valence-band top, the formation energy is 3.71 eV at a charge of +3. By these runs that charge is never stable, and in a larger cell the defect may not keep it.", "Elemental Mn is taken as antiferromagnetic, body-centred cubic δ-Mn. That came out below α-Mn, the real form at room temperature, in the collinear magnetic orders that we calculated.", "The level (+2/+1) lies inside r²SCAN's own valence band, and would leave the gap if it moved with that edge to HSE06's. Only its likeliest places were calculated, so a lower one may have been missed. Only the nearest neighbours are listed, so longer bonds may be left out.", "The remaining notes are on the crystal's structure and ground state.", "At its size, the gap in r²SCAN is typically 20 to 40% too narrow, by our tests, and can be under half the real one."]}, "run_times": {"this_property": ["Our DFT code, r²SCAN single point (2 atoms, 6×6×6 k-mesh): 5 s on 4 vCPUs (Intel Xeon).", "Our DFT code, HSE06 single point with band energies (2 atoms, 7×7×7 k-mesh, bands at 3 k-points): 4 s on 16 vCPUs (Intel Xeon).", "Our DFT code, r²SCAN single point with band energies (2 atoms, 432 k-points, bands at 4 k-points): 5 s on 4 vCPUs (Intel Xeon).", "Our DFT code, r²SCAN DFPT Γ-point phonons, permittivity and Born charges with their ground state (2 atoms, 7×7×7 k-mesh, 12×12×12 k-mesh for the density and further k-points of its own for the field's response): 14 s on 4 vCPUs (Intel Xeon).", "pydefect, finite-size charge corrections, 25 runs: 2 to 3 s each on 4 vCPUs (AMD EPYC), summing to 55 s.", "Its runs, timed or not, include those on the perfect crystal, and any on an element, but not those behind its hull of competing phases."]}}